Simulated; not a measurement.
{"material": "Al0.75Sc0.25N with compensating vacancies on 4.17% of the cation sites and compensating vacancies on 4.17% of the N sites, stress-free", "series": ["Wurtzites with 2 anion vacancies and 2 cation vacancies, in a cell of 48 formula units, stress-free: the host changes", "Al0.75Sc0.25N with n anion vacancies and n cation vacancies, in a cell of 48 formula units, stress-free: the number n changes"], "method": "Plane-wave PAW DFT in our DFT code, with static nuclei, in a neutral periodic cell of 48 formula units, Al34Sc12N46. Structures were searched with the learned potential PET-MAD, which also proposed the steps, and relaxed on r²SCAN+rVV10's forces at the k-point (¼, ¼, ¼). Values in r²SCAN, PBEsol and LDA are each relaxed again in that functional, on its own lattice, and HSE06's are single points on the r²SCAN+rVV10 structures. Energies, gaps and charges are taken on four k-points that include Γ, after a search for lower electronic states, which also tries spin in the main method, and in the others if the gap is narrow. A gap is between the last filled and the first empty level there, a defect's included. The smooth cutoff is centred at 570 eV, or 510 eV in HSE06. The cell's size and c/a are free, and it keeps its hexagonal or cubic shape. The cations are in one fixed quasi-random arrangement. Coordinations are Hoppe's effective ones, with their weighted bond lengths. PET-MAD tried each compensating vacancy or guest anion on each site in turn, separately in each stress-free phase. The layered structure is the wurtzite's own cell, relaxed with each column's mean buckling held at zero, so it needn't be a minimum. Rock salt and zinc blende have a quasi-random arrangement of their own. Two cells' levels are lined up by the mean electrostatic potential at their N atoms. There is no vibrational, surface or interface energy.", "known_errors": ["The checks against measurements give mean differences, for r²SCAN+rVV10 unless another method is named. Our marks were set beforehand. A value's is in brackets, and changes between compositions or stresses have to be within 50% of their size, with 80% going the right way.", "The lattice constant a, against AlScN and GaScN films: 0.8% off on 13 values (mark 1%); the changes are 31% off; 9 of 9 go the right way. This met our marks.", "The ratio c/a, against AlScN, AlBN, GaScN and ZnMgO films: 0.9% off on 20 values (mark 1.5%); the changes are 33% off; 12 of 12 go the right way. This met our marks.", "The HSE06 gap, against AlScN, AlBN, AlYN and ZnMgO films: 12% off on 13 values (mark 10%); the changes are 39% off; 7 of 8 go the right way. This missed our marks.", "The dopant's share past which rock salt is lower than wurtzite, against where it first appears in films: 33% off on 4 values (mark 25%). This missed our marks. It's 49% against 35 to 40% in AlScN, 37% against 58% in ZnMgO, and 19% against 30% in AlCrN.", "Other dopants weren't checked, nor the effects of vacancies or strain.", "VASP's r²SCAN+rVV10 differs by 1% on 7 energies (of 339 meV per formula unit on average).", "In undoped crystals, on 33 energies (of 350 meV per formula unit on average), the differences from the RPA are 3% for r²SCAN+rVV10, 5% for r²SCAN, 9% for PBEsol, 6% for LDA and 4% for HSE06.", "A doped cell's stress-free phases are searched twice, the second time harder. So a lower form may remain.", "Another quasi-random arrangement of the dopants changed 36 energies between phases by 5% on average, and 27 meV per formula unit at most."], "energy_over_the_wurtzite_phase_meV_per_formula_unit": {"layered hexagonal (held flat)": {"r²SCAN+rVV10": 66.5, "r²SCAN": 76.3, "PBEsol": 38.7, "LDA": 31.2, "HSE06": 68.5, "methods_agree_on_the_sign": "yes"}, "rock salt": {"r²SCAN+rVV10": 91.5, "r²SCAN": 131.9, "PBEsol": 23.8, "LDA": 4.0, "HSE06": 100.0, "methods_agree_on_the_sign": "yes"}, "zinc blende": {"r²SCAN+rVV10": 112.4, "r²SCAN": 114.5, "PBEsol": 108.0, "LDA": 110.8, "HSE06": 123.0, "methods_agree_on_the_sign": "yes"}}, "lowest_of_these": {"r²SCAN+rVV10": "wurtzite", "r²SCAN": "wurtzite", "PBEsol": "wurtzite", "LDA": "wurtzite", "HSE06": "wurtzite"}, "changes": {"from": "AlN with Sc on 25% of the cation sites, stress-free", "the layered hexagonal (held flat) phase's energy over the wurtzite phase's, in meV per formula unit": {"r²SCAN+rVV10": -45.1, "r²SCAN": -46.0, "PBEsol": -36.1, "LDA": -35.2, "HSE06": -41.2, "methods_agree_on_the_sign": "yes"}, "the rock salt phase's energy over the wurtzite phase's, in meV per formula unit": {"r²SCAN+rVV10": -66.2, "r²SCAN": -70.5, "PBEsol": -50.7, "LDA": -49.4, "HSE06": -60.3, "methods_agree_on_the_sign": "yes"}, "the zinc blende phase's energy over the wurtzite phase's, in meV per formula unit": {"r²SCAN+rVV10": 12.6, "r²SCAN": 15.6, "PBEsol": 14.6, "LDA": 14.3, "HSE06": 19.3, "methods_agree_on_the_sign": "yes"}, "the wurtzite phase's gap, in eV": {"r²SCAN+rVV10": -1.97, "r²SCAN": -1.94, "PBEsol": -1.69, "LDA": -1.67, "HSE06": -2.07, "methods_agree_on_the_sign": "yes"}, "the wurtzite phase's last filled and first empty levels, in eV": {"HSE06": [0.9, -1.17]}}, "phases": {"wurtzite": {"search": "PET-MAD relaxed 379 starts, of which 311 kept this phase, and r²SCAN+rVV10 refined 8.", "r²SCAN+rVV10": {"a_A": 3.246, "c_A": 4.935, "c_over_a": 1.52, "mean_u": 0.4134, "least_and_most_buckling_of_a_column_A": [-0.03, 0.61], "volume_per_cation_site_A3": 22.52, "by_element": {"Al": {"coordination": 3.9, "bond_A": 1.895, "bader_charge_e": 2.49}, "Sc": {"coordination": 4.0, "bond_A": 2.079, "bader_charge_e": 1.88}, "N": {"coordination": 3.7, "bond_A": 1.926, "bader_charge_e": -2.33}}}, "r²SCAN": {"a_A": 3.248, "c_A": 4.956}, "PBEsol": {"a_A": 3.255, "c_A": 4.92}, "LDA": {"a_A": 3.232, "c_A": 4.862}, "gap_eV": {"r²SCAN+rVV10": 1.96, "r²SCAN": 2.03, "PBEsol": 1.74, "LDA": 1.73, "HSE06": 2.74}, "lowest_sites_found": [{"what": "cation vacancy", "bonded_sites": ["N", "N", "N", "vacancy"], "nearest_vacancy_A": 2.0}, {"what": "cation vacancy", "bonded_sites": ["N", "N", "vacancy", "vacancy"], "nearest_vacancy_A": 2.0}, {"what": "anion vacancy", "bonded_sites": ["Al", "Al", "vacancy", "vacancy"], "nearest_vacancy_A": 2.0}, {"what": "anion vacancy", "bonded_sites": ["Al", "Al", "Sc", "vacancy"], "nearest_vacancy_A": 2.0}]}, "layered hexagonal (held flat)": {"r²SCAN+rVV10": {"a_A": 3.393, "c_A": 4.274, "c_over_a": 1.26, "mean_u": 0.5, "least_and_most_buckling_of_a_column_A": [0.0, 0.0], "volume_per_cation_site_A3": 21.31, "by_element": {"Al": {"coordination": 4.3, "bond_A": 1.95, "bader_charge_e": 2.51}, "Sc": {"coordination": 4.7, "bond_A": 2.1, "bader_charge_e": 1.87}, "N": {"coordination": 4.3, "bond_A": 1.981, "bader_charge_e": -2.34}}}, "r²SCAN": {"a_A": 3.397, "c_A": 4.283}, "PBEsol": {"a_A": 3.4, "c_A": 4.266}, "LDA": {"a_A": 3.374, "c_A": 4.224}, "gap_eV": {"r²SCAN+rVV10": 1.52, "r²SCAN": 1.58, "PBEsol": 1.2, "LDA": 1.21, "HSE06": 2.2}, "last_filled_and_first_empty_levels'_shifts_from_the_wurtzite_phase_eV": {"HSE06": [0.31, -0.23]}}, "rock salt": {"search": "PET-MAD relaxed 251 starts, of which 251 kept this phase, and r²SCAN+rVV10 refined 12.", "r²SCAN+rVV10": {"a_A": 4.185, "volume_per_cation_site_A3": 18.32, "by_element": {"Al": {"coordination": 5.5, "bond_A": 2.033, "bader_charge_e": 2.52}, "Sc": {"coordination": 5.7, "bond_A": 2.155, "bader_charge_e": 1.89}, "N": {"coordination": 5.4, "bond_A": 2.058, "bader_charge_e": -2.35}}}, "r²SCAN": {"a_A": 4.191}, "PBEsol": {"a_A": 4.185}, "LDA": {"a_A": 4.15}, "gap_eV": {"r²SCAN+rVV10": 1.97, "r²SCAN": 2.04, "PBEsol": 1.57, "LDA": 1.58, "HSE06": 2.65}, "last_filled_and_first_empty_levels'_shifts_from_the_wurtzite_phase_eV": {"HSE06": [0.09, 0.01]}, "lowest_sites_found": [{"what": "cation vacancy", "bonded_sites": ["N", "N", "N", "N", "N", "N"], "nearest_vacancy_A": 4.7}, {"what": "cation vacancy", "bonded_sites": ["N", "N", "N", "N", "vacancy", "vacancy"], "nearest_vacancy_A": 2.1}, {"what": "anion vacancy", "bonded_sites": ["Al", "Al", "Al", "Al", "Sc", "vacancy"], "nearest_vacancy_A": 2.1}, {"what": "anion vacancy", "bonded_sites": ["Al", "Al", "Al", "Al", "Sc", "vacancy"], "nearest_vacancy_A": 2.1}]}, "zinc blende": {"search": "PET-MAD relaxed 251 starts, of which 251 kept this phase, and r²SCAN+rVV10 refined 17.", "r²SCAN+rVV10": {"a_A": 4.472, "volume_per_cation_site_A3": 22.36, "by_element": {"Sc": {"coordination": 3.8, "bond_A": 2.073, "bader_charge_e": 1.86}, "Al": {"coordination": 3.9, "bond_A": 1.897, "bader_charge_e": 2.48}, "N": {"coordination": 3.7, "bond_A": 1.924, "bader_charge_e": -2.32}}}, "r²SCAN": {"a_A": 4.48}, "PBEsol": {"a_A": 4.476}, "LDA": {"a_A": 4.438}, "gap_eV": {"r²SCAN+rVV10": 1.23, "r²SCAN": 1.21, "PBEsol": 0.97, "LDA": 0.99, "HSE06": 1.9}, "last_filled_and_first_empty_levels'_shifts_from_the_wurtzite_phase_eV": {"HSE06": [0.26, -0.58]}, "lowest_sites_found": [{"what": "cation vacancy", "bonded_sites": ["N", "N", "N", "vacancy"], "nearest_vacancy_A": 1.9}, {"what": "cation vacancy", "bonded_sites": ["N", "N", "vacancy", "vacancy"], "nearest_vacancy_A": 1.9}, {"what": "anion vacancy", "bonded_sites": ["Al", "Sc", "vacancy", "vacancy"], "nearest_vacancy_A": 1.9}, {"what": "anion vacancy", "bonded_sites": ["Al", "Sc", "Sc", "vacancy"], "nearest_vacancy_A": 1.9}]}}, "r²SCAN+rVV10_structure_of_the_wurtzite_phase": {"cell_A": [[9.739, 0.0, 0.0], [0.0, 11.245, 0.0], [0.0, 0.0, 9.87]], "fractional_positions": {"Al": "0.9929 0.0068 0.0089; 0.1611 0.2588 0.0065; 0.0061 0.1637 0.2559; 0.1601 0.4175 0.2525; 0.9884 0.0046 0.5058; 0.1457 0.2577 0.5056; 0.0157 0.1586 0.7701; 0.1501 0.4210 0.7568; 0.9988 0.5058 0.0001; 0.0017 0.6774 0.2604; 0.1536 0.9235 0.2626; 0.9869 0.5014 0.5139; 0.1490 0.7562 0.5132; 0.9881 0.6656 0.7537; 0.1585 0.9245 0.7522; 0.3282 0.1798 0.2678; 0.4922 0.4078 0.2586; 0.5130 0.2496 0.5126; 0.3323 0.4990 0.0074; 0.4880 0.7545 0.0057; 0.5019 0.9259 0.2628; 0.5023 0.7523 0.5098; 0.4929 0.9180 0.7486; 0.8346 0.2568 0.0197; 0.6585 0.1595 0.2215; 0.6685 0.0019 0.5191; 0.8237 0.2490 0.4298; 0.6652 0.5086 0.0161; 0.8410 0.7562 0.0104; 0.8313 0.9250 0.2594; 0.6695 0.5039 0.4323; 0.8297 0.7537 0.5064; 0.6706 0.7212 0.7790; 0.8389 0.9199 0.7521", "Sc": "0.1527 0.7583 0.9922; 0.3260 0.0094 0.0096; 0.5023 0.2609 0.9834; 0.3284 0.0001 0.4858; 0.3288 0.1763 0.7311; 0.5175 0.4275 0.7296; 0.3219 0.6728 0.2494; 0.3195 0.4948 0.4923; 0.3220 0.6646 0.7444; 0.6675 0.0002 0.9748; 0.8460 0.4269 0.2269; 0.6622 0.6892 0.2432", "N": "0.9959 0.0061 0.1996; 0.1610 0.2522 0.1995; 0.9938 0.1653 0.4476; 0.1374 0.4130 0.4407; 0.9942 0.0097 0.6976; 0.1338 0.2615 0.6953; 0.9916 0.1751 0.9538; 0.1630 0.4209 0.9513; 0.0231 0.5217 0.1926; 0.1519 0.7680 0.2023; 0.9911 0.6688 0.4519; 0.1411 0.9152 0.4522; 0.0103 0.5141 0.6970; 0.1433 0.7634 0.7086; 0.9804 0.6622 0.9434; 0.1501 0.9361 0.9422; 0.3267 0.0101 0.2338; 0.4913 0.2501 0.2067; 0.3263 0.1904 0.4657; 0.5135 0.4143 0.4586; 0.3270 0.9907 0.6974; 0.5093 0.2587 0.7047; 0.3152 0.1802 0.9420; 0.5067 0.4424 0.9466; 0.3313 0.4860 0.2085; 0.4858 0.7722 0.1937; 0.3245 0.6828 0.4698; 0.5143 0.9119 0.4534; 0.3220 0.4858 0.6988; 0.5067 0.7487 0.7007; 0.3334 0.6616 0.9635; 0.4852 0.9072 0.9382; 0.6646 0.9926 0.1990; 0.8376 0.2411 0.2241; 0.6624 0.1609 0.4448; 0.8284 0.4175 0.4492; 0.6667 0.9782 0.7115; 0.6782 0.1746 0.0048; 0.8299 0.4223 0.0039; 0.6475 0.5056 0.2193; 0.8478 0.7643 0.1993; 0.6651 0.6687 0.4552; 0.8297 0.9193 0.4533; 0.8332 0.7545 0.6983; 0.6669 0.6776 0.9632; 0.8508 0.9113 0.9432"}}, "run_times": ["one phase's search with PET-MAD, and its r²SCAN+rVV10 relaxations in our DFT code, 6 runs (92 atoms): 629 to 3,041 s each on 8 vCPUs (Intel Xeon).", "one route's r²SCAN+rVV10 relaxations and elastic bands in our DFT code, with starts and steps from PET-MAD (92 atoms): 1,504 s on 8 vCPUs (Intel Xeon).", "r²SCAN+rVV10 single points in our DFT code, with a search for lower electronic states and Bader charges (92 atoms): 760 s on 8 vCPUs (Intel Xeon).", "the phases, bands and saddle relaxed again in r²SCAN, in our DFT code, with steps from PET-MAD (92 atoms): 780 s on 8 vCPUs (Intel Xeon).", "r²SCAN single points in our DFT code, with a search for lower electronic states (92 atoms): 414 s on 8 vCPUs (Intel Xeon).", "the phases, bands and saddle relaxed again in PBEsol, in our DFT code, with steps from PET-MAD (92 atoms): 400 s on 8 vCPUs (Intel Xeon).", "PBEsol single points in our DFT code, with a search for lower electronic states (92 atoms): 87 s on 8 vCPUs (Intel Xeon).", "the phases, bands and saddle relaxed again in LDA, in our DFT code, with steps from PET-MAD (92 atoms): 696 s on 8 vCPUs (Intel Xeon).", "LDA single points in our DFT code, with a search for lower electronic states (92 atoms): 72 s on 8 vCPUs (Intel Xeon).", "HSE06 single points in our DFT code, with a search for lower electronic states (92 atoms): 63 s on one H100."]}